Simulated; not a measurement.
{"formula": "Bi4Se2S", "space_group": "R-3m", "property": "relaxed structure and formation energy", "method": {"name": "r²SCAN+rVV10", "program": "dft", "known_error": "On layered crystals in our tests, it missed measured formation enthalpies by 0.08 eV per atom and volumes by 1.9% on average. Its competing phases and elements may have used any of our builds. Put on one zero, their energies agreed within 0.13 meV per atom in nine of ten, but about one magnetic run in fifty ended in another state."}, "notes": ["A learned potential took the relaxation's first steps, and DFT finished it. No distortion of lower symmetry was looked for, except any that an order of spins or orbitals brings, so the crystal may be unstable against one.", "The hull is built from a list of measured and predicted phases of these elements, in the same method. Most of those were relaxed by a learned potential and then loosely by DFT, which in a few left the potential's cell as it was.", "Without spin–orbit coupling, which lowers free atoms of Tl, Pb, Bi and Po, the cohesive energy is too high.", "A label such as Bi1 counts that element's sites, in the structure's order.", "The formation energy is relative to rhombohedral Bi, trigonal Se and orthorhombic S₈.", "Our list of phases has no other structure of this formula, so none was compared."], "caution": "Some of these results are doubtful; see the notes after them.", "structure": {"cell": {"a": 4.229, "c": 40.574}, "sites": [["Bi", "6c", 0, 0, 0.1452], ["Bi", "6c", 0, 0, 0.2907], ["Se", "6c", 0, 0, 0.4136], ["S", "3a", 0, 0, 0]], "relaxed_in": "r²SCAN+rVV10", "before_relaxation": {"source": "a calculated one, made by putting other elements into a structure from the Materials Project or the Crystallography Open Database and relaxing it with the learned potential PET-OMat", "space_group": "R-3m", "cell": {"a": 4.286, "c": 41.22}, "sites": [["Bi", "6c", 0, 0, 0.1452], ["Bi", "6c", 0, 0, 0.291], ["Se", "6c", 0, 0, 0.4126], ["S", "3a", 0, 0, 0]]}}, "values": {"formation_energy_eV_per_atom": -0.307, "energy_above_hull_meV_per_atom": 11, "cohesive_energy_eV_per_atom": 2.97, "band_gap_eV": 0.0, "states_at_fermi_level_per_eV_per_atom": 0.08, "unenhanced_sommerfeld_coefficient_mJ_per_K2_per_mol_of_atoms": 0.18, "density_g_per_cm3": 8.13, "volume_Å3_per_atom": 29.92, "magnetic_order": "none", "formation_energy_with_spin_orbit_eV_per_atom": -0.254, "band_gap_with_spin_orbit_eV": 0.0, "states_at_fermi_level_with_spin_orbit_per_eV_per_atom": 0.07, "dimensions_of_bonding": 2, "is_polar": false, "nearest_neighbours_Å": {"Bi–Se": 2.88, "Bi–S": 2.99, "Bi–Bi": 3.0}, "neighbours": {"Bi1": "3 Bi at 3.00 Å [trigonal pyramid]", "Bi2": "3 Se at 2.88 Å and 3 S at 2.99 Å", "Se": "3 Bi at 2.88 Å", "S": "6 Bi at 2.99 Å"}, "lowest_mixture_of_other_formulas": [{"formula": "Bi2Se2S", "space_group": "R-3m", "share_of_atoms": 0.714, "formation_energy_eV_per_atom": -0.445, "structure_is_by_analogy": true}, {"formula": "Bi", "share_of_atoms": 0.286}], "energy_above_that_mixture_meV_per_atom": 11}, "measured": ["Measured: density 7.93 g/cm³ (laitakarite).", "Measured: density 8.12 g/cm³ (laitakarite).", "Measured: density 8.28 g/cm³ (laitakarite)."], "notes_on_the_results": {"notes": ["The values with spin–orbit coupling rest on a further run, with no atom moved. All the others leave it out. In our tests on four compounds of Pb, formation energies lay 0.12 eV per atom below measured enthalpies on average without the coupling, and 0.03 below with it. The coupling's change in the states at the Fermi level is only rough, above all near a band's edge, since its tetrahedra aren't corrected for the bands' curvature. The states vary steeply with energy near the Fermi level, so their average can be far from the density at that level itself.", "The states at the Fermi level are averaged over about 0.1 eV. Its bands overlap so little that this average may be what gives it most of them, so they and the Sommerfeld coefficient are only rough.", "Through its 3 Se and 3 S, Bi2 shares edges with 9 Bi, and corners with 3 Bi (Bi–S–Bi 180°).", "The strongest bonds, judged by their lengths, form layers, and the shortest contact between those is Bi–Se at 3.59 Å.", "No moments survive from a start with parallel spins.", "It has no gap, as the valence and conduction bands overlap, by at least 0.15 eV.", "With spin–orbit coupling it has no gap, as the valence and conduction bands overlap by at least 0.42 eV. Without it there is none, as they overlap by at least 0.15 eV. The two overlaps come from different k-points, so a change in them needn't all be the coupling's.", "Its bands, in r²SCAN+rVV10, touch or overlap only slightly, and that functional can close a real gap."]}, "run_times": {"relaxation_and_ground_state": ["The learned potential PET-MAD, first guess at the structure, which DFT may not use (7 atoms): 11 s on 4 vCPUs (AMD EPYC).", "r²SCAN+rVV10 single point, 3 runs (7 atoms): from 7 s (100 k-points, light settings) to 8 s (100 k-points, spin-polarised, light settings) on 4 vCPUs (AMD EPYC), summing to 23 s.", "r²SCAN+rVV10 relaxation, 2 runs (7 atoms): 15 s (100 k-points, 8 steps) and 15 s (98 k-points, 7 steps) on 4 vCPUs (AMD EPYC).", "r²SCAN+rVV10 relaxation, 2 runs (7 atoms, 6 steps): 10 s (196 k-points) and 14 s (432 k-points) on 16 vCPUs (AMD EPYC).", "r²SCAN+rVV10 single point with band energies, 2 runs (7 atoms, 256 k-points): 6 s (bands at 111 k-points) and 12 s (bands at 340 k-points) on 16 vCPUs (AMD EPYC).", "r²SCAN+rVV10 single point with band energies, 2 runs (7 atoms, 256 k-points): 8 s (bands at 11 k-points) and 13 s (bands at 21 k-points) on 4 vCPUs (AMD EPYC).", "r²SCAN+rVV10 single point with density of states (7 atoms, 98 k-points, 784-point k-mesh for the density of states): 19 s on 4 vCPUs (AMD EPYC).", "r²SCAN+rVV10+SOC single point with density of states (7 atoms, 98 k-points, 784-point k-mesh for the density of states): 17 s on 16 vCPUs (AMD EPYC).", "r²SCAN+rVV10+SOC single point with band energies (7 atoms, 98 k-points, bands at 9 k-points): 8 s on 16 vCPUs (AMD EPYC).", "Together these used 25 vCPU-minutes."]}}